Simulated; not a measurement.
{"formula": "PbZnO3", "space_group": "R3c", "property": "effective masses", "method": {"name": "r²SCAN without spin–orbit coupling or phonons, as the bare bands' conductivity masses, averaged over each edge's carriers at 300 K", "program": "The DFT code and BoltzTraP2 26.3.1"}, "notes": ["A carrier's mass is the harmonic mean over directions.", "The distance to the next band is the least at one k-point, among the states within 0.1 eV of the edge.", "The remaining notes are on the crystal's structure and ground state.", "The gap of an oxide of Zn, Cd, In or tetravalent Sn in r²SCAN is often half the real one."], "caution": "Some of these results are doubtful; see the notes after them.", "structure": {"cell": {"a": 5.429, "c": 14.352}, "sites": [["Pb", "6a", 0, 0, 0], ["Zn", "6a", 0, 0, 0.218], ["O", "18b", 0.042, 0.3595, 0.2749]], "relaxed_in": "r²SCAN", "starting_structure": "a calculated one from the Materials Project"}, "values": {"electron_mass_mₑ": 0.19, "electron_density_of_states_mass_mₑ": 0.18, "effective_density_of_conduction_states_at_300_K_per_cm3": 1.9e+18, "conduction_bottom_at": "Γ", "distance_to_the_next_conduction_band_eV": 3.4, "hole_mass_mₑ": 2.5, "hole_masses_by_direction_mₑ": {"in the ab plane": 2.2, "along c": 3.1}, "hole_density_of_states_mass_mₑ": 6.9, "effective_density_of_valence_states_at_300_K_per_cm3": 4.5e+20, "valence_top_at": "Γ", "distance_to_the_next_valence_band_eV": 0.0}, "ground_state": {"method": "r²SCAN", "program": "dft", "energy_above_hull_meV_per_atom": 12, "magnetic_order": "none"}, "notes_on_the_results": {"notes": ["Two bands meet at the valence top.", "The gap of these bands, 0.22 eV, is well under HSE06's with spin–orbit coupling, 1.18, so a light band's mass is probably too light."], "on_the_method": {"known_error": "These bands' gap is far from HSE06's, which our tests don't cover, and a light band's mass can then be off by a factor of two or more."}}, "run_times": {"this_property": ["r²SCAN single point with band energies, 3 runs (10 atoms, 6×6×6 k-mesh): from 13 s (bands at 1 k-point) to 32 s (bands at 94 k-points) on 4 vCPUs (AMD EPYC), summing to 63 s.", "r²SCAN single point with band energies, 4 runs (10 atoms, 6×6×6 k-mesh): from 9 s (bands at 250 k-points) to 18 s (bands at 320 k-points) on 16 vCPUs (AMD EPYC), summing to 46 s.", "BoltzTraP2, band interpolation and Boltzmann transport (10 atoms, 5 bands, 646 irreducible k-points): 27 s on 4 vCPUs (Intel Xeon).", "Together these used 18 vCPU-minutes."]}}